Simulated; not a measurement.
{"formula": "TaCrNi", "space_group": "Amm2", "property": "plasma frequency and Fermi velocity", "method": {"name": "r²SCAN", "program": "The DFT code and BoltzTraP2 26.3.1", "known_error": "In our tests on 28 metals, its plasma frequencies missed the measured ones by 13% in the median and were mostly too high, most of all in the magnets Fe and FeSn, at 1.7 and 2.6 times the measured."}, "notes": ["BoltzTraP2 interpolated the bands from 2843 irreducible k-points. The sums over the Fermi surface are at 300 K, without spin–orbit coupling, averaged over magnetic domains. The plasma frequency is Drude's, unscreened. All electrons are taken to have one mean free path λ, which isn't calculated. Correlations that make electrons heavier are left out.", "These are the figures of the magnetic order that is given, and can change much with that order.", "The remaining notes are on the crystal's structure and ground state.", "r²SCAN puts the magnetic metals Cr, Fe and Co too low in energy beside many of their compounds, so one that has been made can seem unstable, most of all where that element is among its competing phases.", "r²SCAN can give a metal moments that are too large, or that the real one lacks, and can choose the wrong order."], "caution": "The crystal's structure or ground state is in some doubt; see the notes after the results.", "values": {"plasma_frequency_eV": 2.24, "rms_fermi_velocity_1e5_m_per_s": 1.64, "resistivity_times_mean_free_path_1e-16_ohm_m2": 17.7, "lowest_plasma_frequency_eV": 2.05, "highest_plasma_frequency_eV": 2.38, "resistivity_times_mean_free_path_along_best_axis_1e-16_ohm_m2": 16.6, "resistivity_times_mean_free_path_along_worst_axis_1e-16_ohm_m2": 20.2, "spin_polarisation_of_current_percent": 19}, "structure": {"cell": {"a": 7.929, "b": 4.808, "c": 8.445}, "sites": [["Ta", "4c", 0.1882, 0, 0], ["Ta", "4c", 0.3159, 0, 0.3305], ["Cr", "4c", 0.2559, 0, 0.6644], ["Cr", "4d", 0, 0.2438, 0.2515], ["Ni", "2a", 0, 0, 0.4982], ["Ni", "2b", 0.5, 0, 0.8343], ["Ni", "4e", 0.5, 0.2452, 0.0797]], "relaxed_in": "r²SCAN", "starting_structure": "a calculated one from the Materials Project"}, "ground_state": {"method": "r²SCAN", "program": "dft", "energy_above_hull_meV_per_atom": 116, "magnetic_order": "ferrimagnetic", "kind_of_order_is_decided_in_this_method": false}, "notes_on_the_results": {"notes": ["The plasma frequency is 2.38 eV along c, 2.28 along a and 2.05 along b, with a root mean square of 2.24.", "The resistivity times λ is 16.6 × 10⁻¹⁶ Ω m² along c, 16.9 along a and 20.2 along b, with a harmonic mean of 17.7.", "The mean plasma frequency is 1.73 eV for the majority spin and 1.42 eV for the minority spin, which add in squares. In these sums the two spins have 0.54 and 0.43 states per eV and atom, with root-mean-square velocities of 1.69 and 1.56 × 10⁵ m/s. With one relaxation time, the current's spin polarisation is 19%, in favour of the majority spin.", "The remaining notes are on the crystal's structure and ground state.", "The magnetic order is undecided, since the lowest states are too close to rank with confidence.", "In its magnetic order, a distortion shifts atoms by up to 0.06 Å, which is averaged out in the structure that is given."]}, "run_times": {"this_property": ["r²SCAN single point with band energies, 15 runs (12 atoms, 768 k-points, spin-polarised): from 68 s (bands at 148 k-points) to 2.6 min (bands at 320 k-points) on 16 vCPUs (AMD EPYC), summing to 27 min.", "BoltzTraP2, band interpolation and Boltzmann transport, 4 runs (12 atoms): from 4 s (16 bands, 148 irreducible k-points) to 50 s (17 bands, 2,843 irreducible k-points) on 4 vCPUs (AMD EPYC), summing to 69 s.", "Together these used 7.2 vCPU-hours."]}}